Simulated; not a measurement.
{"formula": "ScVCo", "space_group": "Imma", "property": "relaxed structure and formation energy", "method": {"name": "r²SCAN", "program": "dft", "known_error": "On magnetic metals in our tests, it missed measured formation enthalpies by 0.08 eV per atom and volumes by 2% on average. Its competing phases and elements may have used any of our builds. Put on one zero, their energies agreed within 0.13 meV per atom in nine of ten, but about one magnetic run in fifty ended in another state."}, "notes": ["A learned potential took the relaxation's first steps, and DFT finished it. No distortion of lower symmetry was looked for, except any that an order of spins or orbitals brings, so the crystal may be unstable against one.", "The hull is built from a list of measured and predicted phases of these elements, in the same method. Most of those were relaxed by a learned potential and then loosely by DFT, which in a few left the potential's cell as it was.", "In our tests the cohesive energies of 22 transition metals missed by 0.4 eV per atom on average, and a compound carries its elements' errors in proportion.", "The states at the Fermi level are averaged over about 0.1 eV.", "The formation energy is relative to hcp Sc (ferromagnetic in r²SCAN, unlike the real metal; the moments lower that metal by about 40 meV per Sc atom), bcc V and ferromagnetic fcc Co (lower in r²SCAN than its usual form).", "Our list of phases has no other structure of this formula, so none was compared.", "r²SCAN puts the magnetic metals Cr, Fe and Co too low in energy beside many of their compounds, so one that has been made can seem unstable, most of all where that element is among its competing phases. In our tests, the formation energies of CoSb, Co₂P, Zr₂Co, HfCo₂, FeGe, FeSi and Cr₃Si lay about 0.1 to 0.2 eV per atom above measured ones, but those of Pt's alloys with Cr or Fe (CrPt₃, FePt, FePt₃ and Fe₃Pt) lay about as far below."], "caution": "Some of these results are doubtful; see the notes after them.", "structure": {"cell": {"a": 5.028, "b": 5.23, "c": 6.726}, "sites": [["Sc", "4e", 0, 0.25, 0.6323], ["V", "4c", 0.25, 0.25, 0.25], ["Co", "4a", 0, 0, 0]], "relaxed_in": "r²SCAN", "before_relaxation": {"source": "a calculated one from the Alexandria database", "space_group": "Imma", "cell": {"a": 5.001, "b": 5.223, "c": 6.835}, "sites": [["Sc", "4e", 0, 0.25, 0.6308], ["V", "4c", 0.25, 0.25, 0.25], ["Co", "4a", 0, 0, 0]]}}, "values": {"formation_energy_eV_per_atom": -0.108, "energy_above_hull_meV_per_atom": 95, "cohesive_energy_eV_per_atom": 4.58, "band_gap_eV": 0.0, "states_at_fermi_level_per_eV_per_atom": 0.77, "unenhanced_sommerfeld_coefficient_mJ_per_K2_per_mol_of_atoms": 1.82, "density_g_per_cm3": 5.81, "volume_Å3_per_atom": 14.74, "magnetic_order": "ferrimagnetic", "kind_of_order_is_decided_in_this_method": false, "net_moment_μB_per_formula_unit": 0.53, "dimensions_of_bonding": 3, "is_polar": false, "nearest_neighbours_Å": {"V–Co": 2.47, "Sc–Co": 2.8}, "neighbours": {"Sc": "6 Co (2 at 2.80 and 4 at 2.97 Å), 6 V (2 at 2.86 and 4 at 3.01 Å) and 4 Sc (2 at 2.97 and 2 at 3.16 Å)", "V": "4 Co at 2.47 Å, 2 V at 2.51 Å and 6 Sc (2 at 2.86 and 4 at 3.01 Å) [icosahedron]", "Co": "4 V at 2.47 Å, 2 Co at 2.62 Å and 6 Sc (2 at 2.80 and 4 at 2.97 Å) [icosahedron]"}, "lowest_mixture_of_other_formulas": [{"formula": "ScCo", "space_group": "Pm-3m", "share_of_atoms": 0.444, "formation_energy_eV_per_atom": -0.295, "structure_is_from": "the Materials Project"}, {"formula": "V3Co", "space_group": "Pm-3n", "share_of_atoms": 0.444, "formation_energy_eV_per_atom": -0.16, "structure_is_from": "the Materials Project"}, {"formula": "Sc", "share_of_atoms": 0.111}], "energy_above_that_mixture_meV_per_atom": 95}, "notes_on_the_results": {"notes": ["The magnetic order is undecided, since the lowest states are too close to rank with confidence. DFT often gives a metal weak moments that the real one lacks, so this one's may not be real."]}, "run_times": {"relaxation_and_ground_state": ["The learned potential PET-OMat, first guess at the structure, which DFT may not use (6 atoms): 8 s on 4 vCPUs (AMD EPYC).", "r²SCAN single point, 7 runs (6 atoms): from 11 s (5×5×5 k-mesh, spin-polarised) to 39 s (10×10×10 k-mesh, spin-polarised) on 4 vCPUs, summing to 2.6 min.", "r²SCAN single point, 5 runs (12 atoms, spin-polarised): from 21 s to 32 s (both of those: 256 k-points, light settings) on 16 vCPUs (AMD EPYC), summing to 2.1 min.", "r²SCAN relaxation, 2 runs (spin-polarised): 13 s (6 atoms, 432 k-points, 6 steps) and 28 s (12 atoms, 200 k-points, 7 steps) on 16 vCPUs (AMD EPYC).", "r²SCAN single point, 3 runs (spin-polarised, light settings): from 2.3 min (6 atoms, 8×8×8 k-mesh) to 3.0 min (12 atoms, 256 k-points) on 16 vCPUs (AMD EPYC), summing to 8.1 min.", "r²SCAN single point with band energies (6 atoms, 10×10×10 k-mesh, bands at 371 k-points, spin-polarised): 20 s on 16 vCPUs (AMD EPYC).", "Together these used 3.2 vCPU-hours."]}}